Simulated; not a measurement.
{"formula": "Nb2Co3Ni3", "space_group": "Pmmm", "property": "Bader charges", "method": {"name": "r²SCAN, with Bader's analysis of the density", "program": "our DFT code", "known_error": "In our tests on over 100 crystals, our DFT code's and VASP's mean charges of an element differed by 0.01 e in the median, and by about 0.3 e at most, in perchlorates, where our DFT code's match a calculation with all the electrons."}, "notes": ["A Bader charge is not an oxidation state: in a salt it's usually smaller, and in an alloy it also counts how the atoms share the space.", "Our own script averages the atoms' charges, and gives any maximum of the density on a bond between two like atoms of a non-metal or metalloid to those atoms.", "Electrons between the atoms, as in an electride, count as an atom's unless the density has a maximum there.", "The remaining notes are on the crystal's structure and ground state.", "r²SCAN puts the magnetic metals Cr, Fe and Co too low in energy beside many of their compounds, so one that has been made can seem unstable, most of all where that element is among its competing phases.", "r²SCAN can give a metal moments that are too large, or that the real one lacks, and can choose the wrong order."], "values": {"mean_charges_e": {"Nb": 1.23, "Co": -0.38, "Ni": -0.44}, "mean_basin_volumes_Å3": {"Nb": 12.1, "Co": 11.8, "Ni": 11.8}}, "structure": {"cell": {"a": 3.626, "b": 3.694, "c": 7.096}, "sites": [["Nb", "2q", 0, 0, 0.2466], ["Co", "1b", 0.5, 0, 0], ["Co", "1d", 0.5, 0, 0.5], ["Co", "1e", 0, 0.5, 0], ["Ni", "1g", 0, 0.5, 0.5], ["Ni", "2t", 0.5, 0.5, 0.2496]], "relaxed_in": "r²SCAN", "starting_structure": "a calculated one from the Alexandria database"}, "ground_state": {"method": "r²SCAN", "program": "our DFT code", "energy_above_hull_meV_per_atom": 52, "magnetic_order": "ferromagnetic"}, "run_times": {"this_property": ["Our DFT code, r²SCAN single point with Bader charges (8 atoms, 1,024 k-points, spin-polarised): 74 s on 16 vCPUs (AMD EPYC)."]}}